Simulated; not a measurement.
{"formula": "BaFe1.5Ir0.5P2", "space_group": "I4/mmm", "property": "random alloy", "of": {"alloy": "Ba(Fe1-xIrx)2P2", "x": 0.25}, "method": {"name": "r²SCAN on a special quasirandom cell of 60 atoms, at 0 K and without the entropy of mixing", "program": "The DFT code, and icet 4.0 for the arrangement", "known_error": "We have no test on such alloys, and in our tests on eight alloys of two metals, the mixing energy missed the measured or fitted one by 17 meV per atom on average, and by 48 in Cu–Au."}, "notes": ["In our tests on metals, r²SCAN made strong magnets' moments 14% too large on average, and gave moments to many that have no magnetic order, which can also shift a mixing energy.", "Without a U, r²SCAN's gap in a compound with moments on an open d shell can be several times too narrow, or missing.", "The distances are means over each shared site's 4 nearest atoms.", "r²SCAN puts the magnetic metals Cr, Fe and Co too low in energy beside many of their compounds, so one that has been made can seem unstable, most of all where that element is among its competing phases. In our tests, the formation energies of CoSb, Co₂P, Zr₂Co, HfCo₂, FeGe, FeSi and Cr₃Si lay about 0.1 to 0.2 eV per atom above measured ones, but those of Pt's alloys with Cr or Fe (CrPt₃, FePt, FePt₃ and Fe₃Pt) lay about as far below."], "values": {"mixing_energy_meV_per_atom": 12.7, "interaction_parameter_eV_per_shared_site": 0.17, "formation_energy_eV_per_atom": -0.842, "net_spin_moment_μB_per_atom": null, "mean_sizes_of_spin_moments_in_atomic_spheres_μB": {"Fe": 2.28, "Ir": 0.11}, "density_g_per_cm3": 6.54, "volume_Å3_per_atom": 19.26, "volume_above_vegards_law_percent": -1.1, "mean_nearest_neighbour_distances_Å": {"Fe–P": 2.29, "Ir–P": 2.33}}, "structure": {"cell": {"a": 3.906, "c": 12.622}, "sites": [["Ba", "2a", 0, 0, 0], [{"Fe": 0.75, "Ir": 0.25}, "4d", 0, 0.5, 0.25], ["P", "4e", 0, 0, 0.3461]], "relaxed_in": "r²SCAN", "starting_structure": "one between the relaxed BaFe2P2 and BaIr2P2, both begun in the structure of BaFe2P2, which is a measured one from the Crystallography Open Database"}, "ground_state": {"method": "r²SCAN", "program": "dft", "energy_above_hull_meV_per_atom": 20}, "notes_on_the_results": {"notes": ["Among measured and predicted phases the hull is of BaFe2P2 (I4/mmm) and BaIr2P2 (C2/c), and lies 7 meV per atom below the end members in this structure, from which the mixing energy is taken.", "The mixing energy takes the end members on the cell's own k-points, and would be 12.9 meV per atom with them on their usual meshes. In our tests on small cells of metals, the k-points left errors of up to 4 meV per atom in the mixing energy.", "The cell's spins were started in the antiferromagnetic order that was found for BaFe2P2. No other start was tried, so a lower state may exist, and a real alloy's spins may be disordered. The mixing energy is taken from each end member's own lowest state, which for BaIr2P2 has no moments.", "The cell's net moment of 0.04 μB per atom doesn't count as a value, since it depends on how this one arrangement shares the atoms between the two directions of spin.", "The structure is the supercell's average, in BaFe2P2's symmetry, and the atoms lie up to 0.13 Å from its sites. A learned potential took the relaxation's first steps, and DFT finished it.", "The formation energy is relative to bcc Ba, ferromagnetic bcc Fe, fcc Ir and black P (measured enthalpies usually start from red P or else from white P, which lies higher).", "The BaIr₂P₂ on the hull lies 28 meV per atom below a measured form, which is in space group I4/mmm (COD 1531850)."]}, "run_times": {"this_property": ["r²SCAN single point, 24 runs: from 6 s (5 atoms, 512 k-points, light settings) to 25 s (10 atoms, 256 k-points, spin-polarised, light settings) on 4 vCPUs (AMD EPYC), summing to 5.3 min.", "r²SCAN single point, 8 runs (spin-polarised): from 8 s (10 atoms, 480 k-points) to 45 s (10 atoms, 512 k-points) on 16 vCPUs (AMD EPYC), summing to 2.1 min.", "r²SCAN relaxation, 2 runs (5 atoms, 400 k-points, 5 steps): 15 s and 23 s (spin-polarised) on 4 vCPUs (AMD EPYC).", "r²SCAN relaxation, 3 runs (10 atoms, 200 k-points, spin-polarised): from 12 s to 18 s (both of those: 6 steps) on 16 vCPUs (AMD EPYC), summing to 44 s.", "r²SCAN single point with band energies, 4 runs (10 atoms, 512 k-points, spin-polarised): from 10 s (bands at 12 k-points) to 36 s (bands at 623 k-points) on 16 vCPUs (AMD EPYC), summing to 85 s.", "The learned potential PET-MAD, first guess at the structure, which DFT may not use (5 atoms): 11 s on 4 vCPUs (Intel Xeon).", "r²SCAN single point, 11 runs: from 6 s (5 atoms, 512 k-points, light settings) to 19 s (10 atoms, 256 k-points, spin-polarised, light settings) on 4 vCPUs (AMD EPYC), summing to 1.8 min.", "r²SCAN single point, 4 runs: from 10 s (10 atoms, 288 k-points, spin-polarised, light settings) to 6.2 min (60 atoms, 90 k-points, spin-polarised) on 16 vCPUs (AMD EPYC), summing to 6.8 min.", "r²SCAN relaxation (5 atoms, 400 k-points, 6 steps): 10 s on 4 vCPUs (AMD EPYC).", "r²SCAN relaxation (60 atoms, 48 k-points, spin-polarised, 6 steps): 9.8 min on 16 vCPUs (AMD EPYC).", "r²SCAN single point with band energies (5 atoms, 512 k-points, bands at 210 k-points): 13 s on 4 vCPUs (AMD EPYC).", "The learned potential PET-OMat, relaxations of the shaken end members, with the choice of their supercell (60 atoms): 23 s on 4 vCPUs (Intel Xeon).", "icet and the learned potential PET-OMat, search for a special quasirandom structure, and its relaxation to start DFT from (60 atoms): 41 s on 4 vCPUs (Intel Xeon).", "Together these used 6.2 vCPU-hours.", "Its runs, timed or not, include those on its pure end members."]}}